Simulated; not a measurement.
{"formula": "LiNb8O10", "space_group": "I4_1/amd", "property": "relaxed structure and formation energy", "method": {"name": "r²SCAN", "program": "dft", "known_error": "On oxides and halides in our tests, it missed measured formation enthalpies by 0.07 eV per atom and volumes by 1% on average. Its competing phases and elements may have used any of our builds. Put on one zero, their energies agreed within 0.13 meV per atom in nine of ten, but about one magnetic run in fifty ended in another state."}, "notes": ["A learned potential took the relaxation's first steps, and DFT finished it. No distortion of lower symmetry was looked for, except any that an order of spins or orbitals brings, so the crystal may be unstable against one.", "The hull is built from a list of measured and predicted phases of these elements, in the same method. Most of those were relaxed by a learned potential and then loosely by DFT, which in a few left the potential's cell as it was.", "In our tests the cohesive energies of 22 transition metals missed by 0.4 eV per atom on average, and a compound carries its elements' errors in proportion.", "The states at the Fermi level are averaged over about 0.1 eV.", "A label such as Nb1 counts that element's sites, in the structure's order.", "The formation energy is relative to bcc Li, bcc Nb and O₂ molecules.", "Our list of phases has no other structure of this formula, so none was compared.", "The relaxed crystal is itself among the listed phases, one from the Materials Project."], "values": {"formation_energy_eV_per_atom": -2.298, "energy_above_hull_meV_per_atom": 99, "cohesive_energy_eV_per_atom": 6.58, "band_gap_eV": 0.0, "states_at_fermi_level_per_eV_per_atom": 0.4, "unenhanced_sommerfeld_coefficient_mJ_per_K2_per_mol_of_atoms": 0.95, "density_g_per_cm3": 6.43, "volume_Å3_per_atom": 12.38, "magnetic_order": "none", "dimensions_of_bonding": 3, "is_polar": false, "nearest_neighbours_Å": {"Li–O": 1.95, "Nb–O": 2.05}, "neighbours": {"Li": "4 O at 1.95 Å [LiO₄ tetrahedron]", "Nb1": "5 O (2 at 2.05, 2 at 2.09 and 1 at 2.23 Å) and 4 Nb (2 at 2.87 and 2 at 2.88 Å) [NbO₅ square pyramid]", "Nb2": "4 O (1 at 2.14, 2 at 2.17 and 1 at 2.20 Å) and 8 Nb at 2.87 to 3.12 Å", "O1": "4 Nb at 2.17 Å", "O2": "1 Li at 1.95 Å and 3 Nb (2 at 2.05 and 1 at 2.14 Å)", "O3": "4 Nb (2 at 2.09, 1 at 2.20 and 1 at 2.23 Å)"}, "shortest_distances_of_other_pairs_Å": {"Li–Nb": 3.59}, "lowest_mixture_of_other_formulas": [{"formula": "NbO", "space_group": "Pm-3m", "share_of_atoms": 0.526, "formation_energy_eV_per_atom": -2.218, "structure_is_from": "the Materials Project"}, {"formula": "Nb2O3", "space_group": "R-3", "share_of_atoms": 0.263, "formation_energy_eV_per_atom": -2.586, "structure_is_by_analogy": true}, {"formula": "LiNbO2", "space_group": "P6_3/mmc", "share_of_atoms": 0.21, "formation_energy_eV_per_atom": -2.607, "structure_is_from": "the Materials Project"}], "energy_above_that_mixture_meV_per_atom": 99}, "structure": {"origin_choice": 2, "cell": {"a": 6.058, "c": 25.636}, "sites": [["Li", "4a", 0, 0.75, 0.125], ["Nb", "16h", 0, 0.0045, 0.5761], ["Nb", "16h", 0, 0.0073, 0.2511], ["O", "8c", 0, 0, 0], ["O", "16h", 0, 0.0175, 0.1675], ["O", "16h", 0, 0.021, 0.337]], "relaxed_in": "r²SCAN", "before_relaxation": {"source": "a calculated one from the Alexandria database", "space_group": "I4_1/amd", "origin_choice": 2, "cell": {"a": 6.133, "c": 25.874}, "sites": [["Li", "4a", 0, 0.75, 0.125], ["Nb", "16h", 0, 0.0041, 0.5756], ["Nb", "16h", 0, 0.0063, 0.2511], ["O", "8c", 0, 0, 0], ["O", "16h", 0, 0.0168, 0.1677], ["O", "16h", 0, 0.0207, 0.337]]}}, "notes_on_the_results": {"notes": ["Through its 4 O, Li shares corners with 12 Nb. Through its 5 O, Nb1 shares edges with 4 Nb, and corners with 2 Li and 5 Nb (Nb–O–Nb 84 to 174°). Through its 4 O, Nb2 shares an edge with 1 Nb, and corners with 1 Li and 9 Nb (Nb–O–Nb 84 to 180°).", "No lower state came from starting with parallel or opposed spins."]}, "run_times": {"relaxation_and_ground_state": ["The learned potential PET-MAD, first guess at the structure, which DFT may not use (38 atoms): 14 s on 4 vCPUs (AMD EPYC).", "r²SCAN single point, 20 runs: from 21 s (38 atoms, 75 k-points, light settings) to 7.8 min (38 atoms, 75 k-points, spin-polarised, light settings) on 4 vCPUs, summing to 41 min.", "r²SCAN relaxation (38 atoms, 72 k-points, 8 steps): 1.7 min on 4 vCPUs (Intel Xeon Platinum 8259CL).", "r²SCAN single point with band energies (38 atoms, 100 k-points, bands at 60 k-points): 51 s on 4 vCPUs (AMD EPYC 9R45).", "Together these used 2.9 vCPU-hours."]}}